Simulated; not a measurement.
{"formula": "ZnAu2F12", "space_group": "C2/c", "property": "Mössbauer parameters", "of": {"nucleus": "197Au"}, "method": {"name": "r²SCAN", "program": "dft", "known_error": "Those of linear gold(I) were 11 to 38% too small, and those of square-planar gold(III) up to 1.9 mm/s off, most of all where the measured one is near zero."}, "notes": ["Spin–orbit coupling is left out, which can move the gradients at and beside Au. In our tests it moved some heavy elements' by next to nothing, and Bi's in Bi₂Se₃ by over half.", "The remaining notes are on the crystal's structure and ground state.", "In our tests on compounds of Rh, Ir, Pd, Pt or Au with oxygen or a halogen, the gap in r²SCAN was typically 30 to 50% narrower than HSE06's, which may itself be too wide."], "values": {"sites": {"Au": {"isomer_shift_mm_per_s": null, "quadrupole_splitting_mm_per_s": -0.31, "Vzz_1e21_V_per_m2": -2.9, "asymmetry": 0.31, "Vzz_axis": "at 50° to its shortest bond (to F)"}}}, "structure": {"cell": {"a": 10.565, "b": 8.489, "c": 9.834, "beta": 117.11}, "sites": [["Zn", "4e", 0, 0.1664, 0.25], ["Au", "8f", 0.2487, 0.0007, 0.6232], ["F", "8f", 0.1261, 0.1595, 0.4788], ["F", "8f", 0.1262, -0.0014, 0.7243], ["F", "8f", 0.1336, 0.3489, 0.7376], ["F", "8f", 0.131, 0.3345, 0.2396], ["F", "8f", 0.132, 0.157, 0.9914], ["F", "8f", 0.1341, 0.4955, 0.4742]], "relaxed_in": "r²SCAN", "starting_structure": "a guess, made by putting other elements into another crystal's structure, and relaxing or resizing it with learned potentials"}, "ground_state": {"method": "r²SCAN", "program": "dft", "energy_above_hull_meV_per_atom": 0, "magnetic_order": "none"}, "notes_on_the_results": {"notes": ["The parameters are for atoms at rest. Velocities are for the γ ray of 77.3 keV. The splitting has the sign of eQVzz, for the ground level's tabulated quadrupole moment Q of +547 mb (Stone, IAEA, INDC(NDS)-0833, 2021).", "At Au the isomer shift comes out as +0.42 mm/s.", "By Löwdin's projections in the DFT code, Au's d orbitals hold 8.23 electrons, and dxy + dx²−y² − (dxz + dyz)/2 − dz² is −0.04, with z along the axis of Vzz. These counts move charge from anions to cations, so they compare only between sites with like neighbours, and to about 0.03 electron. A positive imbalance makes Vzz more positive, but uneven p orbitals, which aren't counted, often outweigh it.", "The isomer shift is against a source in Pt, from the density at the nucleus by a straight line that is fitted to the measured shifts of 12 sites. It misses those by nearly a fifth of their range, so the shift isn't given as a value."]}, "run_times": {"this_property": ["r²SCAN single point with electric field gradients (30 atoms, 128 k-points): 68 s on 4 vCPUs (Intel Xeon).", "r²SCAN single point (30 atoms, 128 k-points): 23 s on 16 vCPUs (AMD EPYC).", "Together these used 11 vCPU-minutes."]}}